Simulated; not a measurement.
{"series": "Capture at the levels of Zr_Sc in bixbyite Sc₂O₃", "what_changes": "the charge", "about": "These values are gathered from the members' own records, and the series may have further members that aren't given here. A pair of members is compared in the methods that have both. The methods disagree on it if two put it in opposite orders, each by more than any stated margin, and it's otherwise too close to tell if one is within that margin. Signs are counted likewise. A percentage is null where the mean size is within the margin. Agreement between methods doesn't show that they're right.", "quantities": [{"quantity": "the level above the valence band, in eV", "methods_and_checks": ["DFT, in supercells of 120 to 224 sites, with the screened hybrid HSE06, r²SCAN with 1/ε∞ of exact exchange (DD-r²SCAN), the middle-range hybrid HISS and plain r²SCAN. Each has its own band edges and its own curves, along the line between the two charges' minima. A small v is a vacancy. HSE06's levels passed their lab check, missing 55 measured ones, mostly in Si, Ge and GaN, by 0.13 eV on average (10% of the gap), while HISS's and r²SCAN's failed it. HSE06's differences within a host missed by 0.14 eV, nearly their own mean size, its only three in oxides were about 0.4 eV too shallow, and no gate oxide or silicon nitride was checked."], "members": [{"member": "(+1/0)", "note": "It lies on site 2 of Sc's 2 kinds (6 O at a mean 2.12 Å in the crystal). 0 is never the stable charge.", "HSE06": 5.24, "DD-r²SCAN": 5.8, "HISS": 5.97, "r²SCAN": 4.38}, {"member": "(0/-1)", "note": "It lies on site 2 of Sc's 2 kinds (6 O at a mean 2.12 Å in the crystal). 0 is never the stable charge.", "HSE06": 5.19, "DD-r²SCAN": 5.83, "HISS": 5.96, "r²SCAN": 4.38}], "agreement": {"margin": 0.03, "all methods": {"on_each_member's_sign": {"agree": 2, "disagree": 0}, "on_each_pair's_order": {"agree": 0, "disagree": 0}}, "DD-r²SCAN against HSE06": {"on_each_member's_sign": {"agree": 2, "disagree": 0}, "on_each_pair's_order": {"agree": 0, "disagree": 0}, "mean_difference": 0.6, "mean_absolute_difference_as_percent_of_the_mean_size": 11.5, "mean_absolute_difference_in_changes_between_members_as_percent_of_their_mean_size": 160.0}, "HISS against HSE06": {"on_each_member's_sign": {"agree": 2, "disagree": 0}, "on_each_pair's_order": {"agree": 0, "disagree": 0}, "mean_difference": 0.75, "mean_absolute_difference_as_percent_of_the_mean_size": 14.4, "mean_absolute_difference_in_changes_between_members_as_percent_of_their_mean_size": 80.0}, "r²SCAN against HSE06": {"on_each_member's_sign": {"agree": 2, "disagree": 0}, "on_each_pair's_order": {"agree": 0, "disagree": 0}, "mean_difference": -0.835, "mean_absolute_difference_as_percent_of_the_mean_size": 16.0, "mean_absolute_difference_in_changes_between_members_as_percent_of_their_mean_size": 100.0}}}, {"quantity": "the mean of the two charges' relaxation energies, in eV", "methods_and_checks": ["DFT, in supercells of 120 to 224 sites, with the screened hybrid HSE06, r²SCAN with 1/ε∞ of exact exchange (DD-r²SCAN), the middle-range hybrid HISS and plain r²SCAN. Each has its own band edges and its own curves, along the line between the two charges' minima. A small v is a vacancy. These missed their lab check: 20 in HSE06, mostly in GaN, were too large by 0.17 eV on average (53% of their mean), as an offset and not a factor, though changes within a host were good to 28%."], "members": [{"member": "(+1/0)", "note": "It lies on site 2 of Sc's 2 kinds (6 O at a mean 2.12 Å in the crystal). 0 is never the stable charge. HSE06's, DD-r²SCAN's, HISS's and r²SCAN's rest on an extended curve.", "HSE06": 1.27, "DD-r²SCAN": 1.31, "HISS": 1.34, "r²SCAN": 1.06}, {"member": "(0/-1)", "note": "It lies on site 2 of Sc's 2 kinds (6 O at a mean 2.12 Å in the crystal). 0 is never the stable charge. r²SCAN's rests on an extended curve.", "HSE06": 0.99, "DD-r²SCAN": 1.03, "HISS": 1.07, "r²SCAN": 0.83}], "agreement": {"margin": 0.03, "all methods": {"on_each_member's_sign": {"agree": 2, "disagree": 0}, "on_each_pair's_order": {"disagree": 0}}, "DD-r²SCAN against HSE06": {"on_each_member's_sign": {"agree": 2, "disagree": 0}, "on_each_pair's_order": {"disagree": 0}, "mean_difference": 0.04, "mean_absolute_difference_as_percent_of_the_mean_size": 3.5, "mean_absolute_difference_in_changes_between_members_as_percent_of_their_mean_size": 0.0}, "HISS against HSE06": {"on_each_member's_sign": {"agree": 2, "disagree": 0}, "on_each_pair's_order": {"disagree": 0}, "mean_difference": 0.075, "mean_absolute_difference_as_percent_of_the_mean_size": 6.6, "mean_absolute_difference_in_changes_between_members_as_percent_of_their_mean_size": 3.6}, "r²SCAN against HSE06": {"on_each_member's_sign": {"agree": 2, "disagree": 0}, "on_each_pair's_order": {"disagree": 0}, "mean_difference": -0.185, "mean_absolute_difference_as_percent_of_the_mean_size": 16.4, "mean_absolute_difference_in_changes_between_members_as_percent_of_their_mean_size": 17.9}}}, {"quantity": "the classical barrier to capturing an electron, in eV, where the level is in the gap and the curves give one under 2.5", "methods_and_checks": ["DFT, in supercells of 120 to 224 sites, with the screened hybrid HSE06, r²SCAN with 1/ε∞ of exact exchange (DD-r²SCAN), the middle-range hybrid HISS and plain r²SCAN. Each has its own band edges and its own curves, along the line between the two charges' minima. A small v is a vacancy. These missed their lab check: half of 16 in HSE06 were 0.12 to 2.3 eV where the measured activation energy is under 0.09, so a high one doesn't show that the real capture is slow."], "members": [{"member": "(+1/0)", "note": "It lies on site 2 of Sc's 2 kinds (6 O at a mean 2.12 Å in the crystal). 0 is never the stable charge. HSE06's, DD-r²SCAN's, HISS's and r²SCAN's rest on an extended curve.", "DD-r²SCAN": 0.02, "HISS": 0.07}, {"member": "(0/-1)", "note": "It lies on site 2 of Sc's 2 kinds (6 O at a mean 2.12 Å in the crystal). 0 is never the stable charge.", "HSE06": 0.05, "DD-r²SCAN": 0.0, "HISS": 0.03}]}]}